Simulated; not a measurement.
{"formula": "CsKPuF6", "space_group": "P-31c", "property": "band gap", "method": {"name": "HSE06, without phonons or spin–orbit coupling", "program": "dft", "known_error": "We have no test on such magnets, and in our tests on four magnetic dioxides of actinides HSE06 missed the measured gap by 0.3 eV on average."}, "notes": ["Spin–orbit coupling, which is left out, splits a partly filled f shell, and may change this gap markedly.", "The remaining notes are on the crystal's structure and ground state.", "A partly filled 5f shell has several states in r²SCAN, and a calculation can end in one that is up to 0.1 eV per atom above the lowest, with another gap and another ranking of the magnetic orders.", "r²SCAN puts the filled 5f levels of plutonium too high and the empty ones too low, so the real gap may be much wider than r²SCAN's, as it was by 1.5 to 2 eV in our tests of three dioxides.", "r²SCAN can choose the wrong magnetic order, or give one to a crystal that really has none."], "caution": "The crystal's structure or ground state is in some doubt; see the notes after the results.", "values": {"band_gap_eV": 4.0, "gap_type": "direct", "valence_top_at": "M", "conduction_bottom_at": "M", "least_direct_gap_eV": 4.0, "band_gap_with_spin_orbit_eV": null}, "structure": {"cell": {"a": 6.671, "c": 11.413}, "sites": [["Cs", "2b", 0, 0, 0], ["K", "2c", "1/3", "2/3", 0.25], ["Pu", "2d", "2/3", "1/3", 0.25], ["F", "12i", 0.0535, 0.4003, 0.6483]], "relaxed_in": "r²SCAN", "starting_structure": "a calculated one from the Alexandria database"}, "ground_state": {"method": "r²SCAN", "program": "dft", "energy_above_hull_meV_per_atom": 66, "band_gap_eV": 1.5, "band_gap_with_spin_orbit_eV": 1.28, "magnetic_order": "ferromagnetic", "kind_of_order_is_decided_in_this_method": false}, "notes_on_the_results": {"notes": ["Both edges belong to the majority spin.", "The valence bands are as high at Γ, to within 0.01 eV.", "HSE06 with spin–orbit coupling isn't set up here for magnets. The change that the coupling makes in r²SCAN would leave a gap of 3.79 eV, but what it does to this partly filled shell there needn't hold in HSE06.", "The remaining notes are on the crystal's structure and ground state.", "The ground state's moments on plutonium are the spins alone, without the orbital moments that spin–orbit coupling brings. The real moments on plutonium, and their order, may be quite different, or they may vanish.", "The magnetic order is undecided, since the lowest states are too close to rank with confidence.", "A distortion to a lower symmetry strains the crystal by up to 1.5% and shifts atoms by up to 0.05 Å, which is averaged out in the structure that is given."]}, "run_times": {"this_property": ["HSE06 single point with band energies, 2 runs (18 atoms, 18 k-points, bands at 6 k-points, spin-polarised): 7.8 to 9.9 min each on 16 vCPUs.", "PBEsol+U single point, 2 runs (18 atoms, 12 k-points, spin-polarised): 11 to 17 s each on 4 vCPUs (AMD EPYC).", "PBEsol+U search for the lowest filling of the orbitals (18 atoms, 12 k-points, spin-polarised, light settings): 57 s on 4 vCPUs (AMD EPYC).", "Together these used 4.8 vCPU-hours."]}}